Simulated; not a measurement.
{"formula": "Rb2Ce2TiS6", "space_group": "C2/m", "property": "magnetic ground state among collinear orders", "method": {"name": "r²SCAN+rVV10", "program": "dft", "known_error": "On compounds of Ce, Yb and the actinides in our tests, it told rightly whether a magnet has a net moment or is an antiferromagnet in 29 of 41, and gave moments to 30 of 43 that have no magnetic order. Its competing phases and elements may have used any of our builds. Put on one zero, their energies agreed within 0.13 meV per atom in nine of ten, but about one magnetic run in fifty ended in another state."}, "notes": ["The moments are spins alone, and a site's is that within a sphere whose radius is about 0.4 of its atom's shortest bond.", "The polarisation is averaged over about 0.1 eV.", "r²SCAN leaves the 4f electron of trivalent Ce at the Fermi level, which can make an insulator a metal. A partly filled 4f shell has several states in r²SCAN, and a calculation can end in one that is up to 0.1 eV per atom above the lowest.", "r²SCAN+rVV10 can give a metal moments that are too large, or that the real one lacks, and can choose the wrong order.", "The moment on Ce is the spin alone, without the orbital moment, which opposes the spin and is usually larger."], "caution": "Some of these results are doubtful; see the notes after them.", "values": {"magnetic_order": "ferromagnetic", "kind_of_order_is_decided_in_this_method": false, "net_moment_μB_per_formula_unit": 2.0, "magnetisation_T": 0.074, "site_moments_μB": {"Ce": 0.92, "Ti": 0.14}, "spin_polarisation_at_fermi_level_percent": 100, "whole_band_gap_of_the_insulating_spin_eV": 2.02, "list_of_orders": [{"order": "parallel spins", "energy_meV_per_magnetic_atom": 0}, {"order": "spins opposed in none of the Ce–Ce pairs at 3.94 Å, none at 4.00 Å and all at 8.02 Å", "energy_meV_per_magnetic_atom": 0.3}, {"order": "spins opposed in all of the Ce–Ce pairs at 3.94 Å, half at 4.00 Å and half at 8.02 Å", "energy_meV_per_magnetic_atom": 2.4}, {"order": "spins opposed in none of the Ce–Ce pairs at 3.94 Å, half at 4.00 Å and half at 8.02 Å", "energy_meV_per_magnetic_atom": 2.9}]}, "structure": {"cell": {"a": 6.96, "b": 11.836, "c": 8.059, "beta": 107.26}, "sites": [["Rb", "4g", 0, 0.1735, 0], ["Ce", "4h", 0, 0.3337, 0.5], ["Ti", "2c", 0, 0, 0.5], ["S", "4i", 0.2283, 0, 0.3149], ["S", "8j", 0.2146, 0.1494, 0.687]], "relaxed_in": "r²SCAN+rVV10", "starting_structure": "a calculated one from the Alexandria database"}, "ground_state": {"method": "r²SCAN+rVV10", "program": "dft", "energy_above_hull_meV_per_atom": 85}, "notes_on_the_results": {"notes": ["By their coarse meshes of k-points, the list's energies can be several meV off.", "The magnetic order is undecided, since the lowest states are too close to rank with confidence. One of them has opposed spins and no net moment, and the values are for another.", "This is the lowest state found from 11 collinear starts. The list's distances and energies, per Ce, are from rougher runs with fewer k-points, on the structure relaxed from parallel spins. With the full k-points, and relaxed only where that promised a gain, the best other state lies 0.4 meV per Ce higher. The list leaves out further states, from +3.4 up.", "It is a half-metal, with its gap in the minority spin."]}}